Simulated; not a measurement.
{"formula": "YAlTe3", "space_group": "Ama2", "property": "large polarons", "method": {"name": "r²SCAN+rVV10, by Fröhlich's model and Feynman's solution of it, from the band masses, the Born charges and the vibrations at Γ, with the response to a field in r²SCAN", "program": "dft", "known_error": "In our tests on six simple semiconductors and halides, the electrons' coupling lay within 20% of the value that follows from measurements in five (listed by Devreese, arXiv:cond-mat/0004497) and was half of it in CuCl (whose measured phonon we took from memory), and holes, edges of d or f bands and compounds of Pb, Bi or Po weren't tested."}, "notes": ["Spin–orbit coupling is left out. Where an edge is made of the levels of Te, other than s levels, it can change that carrier's mass severalfold, and the other values change with the mass.", "Masses are in electron masses, at the polar phonons' energy from each band edge, and α is the Fröhlich coupling. The model leaves out short-range forces, which can trap a carrier whatever its α.", "Here k is in the reciprocal vectors of the cell that is given.", "The remaining notes are on the crystal's structure and ground state.", "The gap in r²SCAN+rVV10 is typically 20 to 30% too narrow, by our tests.", "With spin–orbit coupling a gap in r²SCAN+rVV10 is usually too narrow, so it needn't be nearer the real one than the gap without."], "caution": "Some of these results are doubtful; see the notes after them.", "values": {"electron_frohlich_coupling": 0.974, "electron_polaron_binding_meV": 25, "electron_polaron_mass_m_e": 0.62, "hole_frohlich_coupling": 0.861, "hole_polaron_binding_meV": 22, "hole_polaron_mass_m_e": 0.51, "mean_longitudinal_polar_phonon_meV": 25}, "structure": {"cell": {"a": 4.271, "b": 23.837, "c": 7.096}, "sites": [["Y", "4b", 0.25, 0.1685, 0], ["Al", "4b", 0.25, 0.3772, 0.0767], ["Te", "4b", 0.25, 0.0705, 0.7181], ["Te", "4b", 0.25, 0.2771, 0.24], ["Te", "4b", 0.25, 0.393, 0.7169]], "relaxed_in": "r²SCAN+rVV10", "starting_structure": "a calculated one from the Alexandria database"}, "ground_state": {"method": "r²SCAN+rVV10", "program": "dft", "energy_above_hull_meV_per_atom": 38, "magnetic_order": "none"}, "notes_on_the_results": {"notes": ["ε∞ is 6.66 and ε₀ is 10.3, and 1/ε∞ − 1/ε₀, as a mean over directions, is 0.0515. The longitudinal polar modes that screen most lie between 18 and 43 meV.", "Electrons, at the zone-boundary point k = (0, 1, 0): the conductivity mass is 0.47, and α uses ⟨√m⟩² = 0.69. Summed over the polar modes, α is 0.97, and with a mean phonon of 25 meV the length √(ħ/2mω) is 14.8 Å. The polaron is bound by 24.8 meV, and its mass is 0.62. With the band's anisotropy, the coupling adds to the polaron's mass, to first order, as α = 1.49 would in a round band. By direction and band, the masses run from about 0.19 to 12 or more, so one mass stands for them only roughly. At Γ the conduction bands are within 0.03 eV of this edge, which a parabola with that conductivity mass wouldn't be, so the electrons' values are rough.", "Holes, at Γ: the conductivity mass is 0.41, and α uses ⟨√m⟩² = 0.52. Summed over the polar modes, α is 0.86, and with a mean phonon of 25 meV the length √(ħ/2mω) is 16.9 Å. The polaron is bound by 22.0 meV, and its mass is 0.51. With the band's anisotropy, the coupling adds to the polaron's mass, to first order, as α = 1.20 would in a round band. By direction and band, the masses run from about 0.16 to 1.6 or more, so one mass stands for them only roughly.", "Each band within 0.12 eV of an edge is calculated out to 0.4 Å⁻¹ from it, and interpolated smoothly between the calculated directions. The conductivity mass is from the carriers' mean squared speed in those bands, by Boltzmann's weights. Their kT is set to two fifths of the phonons' energy, so that a parabolic band's current would be carried at that energy.", "For the coupling and the range of masses, a band is taken as a parabola in each direction, which understates α and the polaron's mass where it flattens further out. Where it doesn't reach the phonons' energy, the parabola is fitted where it comes nearest to that, and is rough. In the coupling, a split-off band counts by its Boltzmann factor at 300 K, or is left out if it's over 0.04 eV away and flat in some direction. A polaron's mass is the conductivity mass times the factor that Feynman's whole solution gives for the ellipsoid that best fits its band.", "In this method a strain lowers the structure's energy, so it is mechanically unstable, and these values are for it undistorted.", "With so narrow a calculated gap, ε∞ and a light band's mass can be far off, and the polarons' values with them."]}, "run_times": {"this_property": ["r²SCAN+rVV10 finite-difference Γ-point phonons with their ground state (10 atoms, 60 k-points): 89 s on 16 vCPUs (AMD EPYC).", "r²SCAN DFPT permittivity and Born charges with their ground state (10 atoms, 60 k-points, 180-point k-mesh for the density and further k-points of its own for the field's response): 84 s on 16 vCPUs (AMD EPYC).", "r²SCAN+rVV10 single point with band energies, 2 runs (10 atoms, 32 k-points, bands at 56 k-points): 13 s each on 16 vCPUs (AMD EPYC).", "r²SCAN+rVV10 single point with band energies, 3 runs (10 atoms, 32 k-points): from 12 s (bands at 5 k-points) to 13 s (bands at 7 k-points) on 4 vCPUs (AMD EPYC), summing to 37 s.", "r²SCAN+rVV10 single point with band energies (10 atoms, 32 k-points, bands at 169 k-points): 3.7 min on 4 vCPUs (Intel Xeon).", "Together these used 70 vCPU-minutes."]}}